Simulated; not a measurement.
{"formula": "MgGa2Se4", "space_group": "R-3m", "property": "Bader charges", "method": {"name": "r²SCAN+rVV10, with Bader's analysis of the density", "program": "our DFT code", "known_error": "In our tests on over 100 crystals, our DFT code's and VASP's mean charges of an element differed by 0.01 e in the median, and by about 0.3 e at most, in perchlorates, where our DFT code's match a calculation with all the electrons."}, "notes": ["Sites are numbered by element in the order of the structure's list, and are given only where an element's atoms differ by 0.05 e or more.", "A Bader charge is not an oxidation state: in a salt it's usually smaller, and in an alloy it also counts how the atoms share the space.", "Our own script averages the atoms' charges, and gives any maximum of the density on a bond between two like atoms of a non-metal or metalloid to those atoms."], "caution": "The crystal's structure or ground state is in some doubt; see the notes after the results.", "values": {"mean_charges_e": {"Mg": 1.68, "Ga": 1.08, "Se": -0.96}, "charges_of_unlike_sites_e": {"Se1": -0.73, "Se2": -1.19}, "mean_basin_volumes_Å3": {"Mg": 5.7, "Ga": 14.9, "Se": 33.2}}, "structure": {"cell": {"a": 3.885, "c": 38.583}, "sites": [["Mg", "3a", 0, 0, 0], ["Ga", "6c", 0, 0, 0.237], ["Se", "6c", 0, 0, 0.1243], ["Se", "6c", 0, 0, 0.2968]], "relaxed_in": "r²SCAN+rVV10", "starting_structure": "a calculated one from the Alexandria database"}, "ground_state": {"method": "r²SCAN+rVV10", "program": "our DFT code", "energy_above_hull_meV_per_atom": 11, "magnetic_order": "none"}, "notes_on_the_results": {"notes": ["The remaining notes are on the crystal's structure and ground state.", "The crystal lies 11 meV per atom above another structure of this formula, one built by analogy with a form of ZnGa₂Se₄, in space group I-4.", "At its size, the gap in r²SCAN+rVV10 is typically 20 to 40% too narrow, by our tests, and can be under half the real one."]}, "run_times": {"this_property": ["Our DFT code, r²SCAN+rVV10 single point with Bader charges (7 atoms, 256 k-points): 15 s on 4 vCPUs (AMD EPYC)."]}}